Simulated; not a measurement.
{"formula": "K2TiTe2Se", "space_group": "P-1", "property": "electric field gradients and quadrupole couplings", "method": {"name": "r²SCAN+rVV10", "program": "dft", "known_error": "In our tests on 74 crystals, 83 quadrupole couplings of various elements lay typically 10% from the measured ones, and within 25% four times in five, though small ones can be far off."}, "notes": ["The gradients are for atoms at rest. Vzz is the tensor's principal value of largest size. A coupling is the size of eQVzz/h, for the isotope's tabulated quadrupole moment Q (Stone, IAEA, INDC(NDS)-0833, 2021). A site's number counts its element's sites in the structure's order.", "Spin–orbit coupling is left out, which can move the gradients at and beside Te. In our tests it moved some heavy elements' by next to nothing, and Bi's in Bi₂Se₃ by over half.", "The remaining notes are on the crystal's structure and ground state.", "Without spin–orbit coupling, a narrow gap in r²SCAN+rVV10 of a compound of Sb, Te, Hg or Tl can be too wide as well as too narrow."], "caution": "Some of these results are doubtful; see the notes after them.", "values": {"sites": {"K1": {"Vzz_1e21_V_per_m2": 0.76, "asymmetry": 0.41, "isotope": "39K", "quadrupole_coupling_size_MHz": 1.12, "highest_NQR_line_MHz": 0.573}, "K2": {"Vzz_1e21_V_per_m2": -0.88, "asymmetry": 0.39, "isotope": "39K", "quadrupole_coupling_size_MHz": 1.28, "highest_NQR_line_MHz": 0.656}, "Ti": {"Vzz_1e21_V_per_m2": 3.68, "asymmetry": 0.08, "Vzz_axis": "at 44° to its shortest bond (to Se)", "isotope": "49Ti", "quadrupole_coupling_size_MHz": 22.0, "highest_NQR_line_MHz": 4.7}, "Te1": {"Vzz_1e21_V_per_m2": 5.6, "asymmetry": 0.31}, "Te2": {"Vzz_1e21_V_per_m2": 6.55, "asymmetry": 0.2}, "Se": {"Vzz_1e21_V_per_m2": -2.91, "asymmetry": 0.93}}}, "structure": {"cell": {"a": 7.136, "b": 7.724, "c": 8.896, "alpha": 74.86, "beta": 72.06, "gamma": 69.18}, "sites": [["K", "2i", 0.0936, 0.1822, 0.1455], ["K", "2i", 0.3629, 0.5352, 0.3182], ["Ti", "2i", 0.3715, 0.0536, 0.6762], ["Te", "2i", 0.1452, 0.3835, 0.7285], ["Te", "2i", 0.3792, 0.8088, 0.9311], ["Se", "2i", 0.2849, 0.9362, 0.4833]], "relaxed_in": "r²SCAN+rVV10", "starting_structure": "a guess, made by putting other elements into another crystal's structure, and relaxing or resizing it with learned potentials"}, "ground_state": {"method": "r²SCAN+rVV10", "program": "dft", "energy_above_hull_meV_per_atom": 25, "magnetic_order": "none"}, "notes_on_the_results": {"notes": ["Where the asymmetry is near 1, Vzz's sign and axis say little."]}, "run_times": {"this_property": ["r²SCAN+rVV10 single point with electric field gradients (12 atoms, 100 k-points): 16 s on 16 vCPUs (Intel Xeon)."]}}